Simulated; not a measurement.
{"formula": "MgInF3", "space_group": "C2/m", "property": "spin–orbit splittings at the band edges", "method": {"name": "r²SCAN with spin–orbit coupling", "program": "dft", "known_error": "In our tests on 11 semiconductors with no atom heavier than tellurium, r²SCAN's split-off energies were typically 5% under the measured ones (in Carrier and Wei, arXiv:cond-mat/0403409), while its gaps are usually too narrow, and its spin splittings have had only one test against measurement (Sakano et al., arXiv:1205.3005)."}, "notes": ["The bands, and so the gap, were made self-consistent with spin–orbit coupling, with no atom moved.", "The crystal has an inversion, which with time reversal keeps every level twofold, so no band's spins are split.", "Coordinates of k are in the reciprocal axes of the conventional cell.", "The remaining notes are on the crystal's structure and ground state.", "The gap of a halide in r²SCAN+rVV10 is typically 25 to 35% too narrow, by our tests."], "structure": {"cell": {"a": 9.688, "b": 3.886, "c": 8.736, "beta": 105.75}, "sites": [["Mg", "4i", 0.1296, 0, 0.4344], ["In", "4i", 0.3538, 0, 0.15], ["F", "4i", 0.0815, 0, 0.6466], ["F", "4i", 0.1574, 0, 0.2267], ["F", "4i", 0.3429, 0, 0.5394]], "relaxed_in": "r²SCAN+rVV10", "starting_structure": "a calculated one from the Alexandria database"}, "values": {"r²SCAN_gap_without_the_coupling_eV": 2.5, "r²SCAN_gap_with_the_coupling_eV": 2.48, "valence_top_at": "near k = (0, 0.33, 0)", "conduction_bottom_at": "near k = (0, 0.58, 0)", "valence_spin_splitting_meV": 0, "valence_spin_splitting_coefficient_α_eV_Å": 0, "conduction_spin_splitting_meV": 0, "conduction_spin_splitting_coefficient_α_eV_Å": 0}, "ground_state": {"method": "r²SCAN+rVV10", "program": "dft", "energy_above_hull_meV_per_atom": 94, "magnetic_order": "none"}, "notes_on_the_results": {"notes": ["Without the coupling, neither edge is a threefold level that lies clear of the other bands, so no split-off energy is given."]}, "run_times": {"this_property": ["r²SCAN single point, 2 runs (10 atoms): 9 s (60 k-points) and 18 s (240 k-points) on 4 vCPUs (AMD EPYC).", "r²SCAN single point with band energies, 3 runs (10 atoms, 60 k-points): from 7 s (bands at 30 k-points) to 18 s (bands at 114 k-points) on 4 vCPUs (AMD EPYC), summing to 36 s.", "r²SCAN+SOC single point with band energies (10 atoms, 60 k-points, with a search for the band edges over many further k-points): 18 s on 16 vCPUs (AMD EPYC).", "Together these used 9.0 vCPU-minutes."]}}